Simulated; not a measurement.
{"material": "amorphous Lu₂Zr₂O₇ on GaN", "family": "amorphous insulators on GaN and silicon carbide", "design": {"channel": "GaN", "host": "Lu", "guest": "Zr", "share": 0.5, "nitrogen": 0}, "what": "one periodic stack of amorphous Lu₂Zr₂O₇ and GaN(0001), with two interfaces", "formula": "Ga120Lu20Zr20H18N120O79", "method": "Quenched from the melt with the learned potential PET-MAD, and partly relaxed in r²SCAN with the channel's inner planes held. The barriers use this stack's line-up, HSE06 edges for the channel, and dielectric-dependent PBE0 edges for the vibrating glass. The channel is two mirrored halves, whose backs are capped with hydrogen and face each other across a gap.", "check_against_measurements": {"summary": "Barriers for holes were compared with 18 photoemission values from three groups, mostly of simple oxides on GaN. A change of insulator within one group's values was 0.63 eV off, against 1.03 eV for predicting no change, but among the metal oxides alone it was hardly better than predicting no change. Barriers for electrons failed the same check (1.6 eV off, no better than no change), and oxynitrides, the interface's own dipole and the other properties are unchecked.", "properties": {"barrier for holes": {"bar": "missed, with an error in a change of 0.63 eV, where 0.5 was allowed and predicting no change gives 1.03", "least_change_taken_as_resolved": "0.65 eV"}}, "failed": {"barrier for electrons": "an error in a change of 1.63 eV, against a bar of 0.50 and 1.60 for predicting no change"}}, "known_limit": "Against 12 measured cases on GaN and SiC, ten of this method's conduction edges were within about 0.8 eV, as often high as low. MgO's was about 3 eV too low, and that of an oxide of Al and Ti 1.5 eV too high. So a change in the barrier for electrons between insulators was no better than predicting none.", "caveats": ["By our own rule, a cell is partly crystallised if its cations' strongest Bragg peak is over half a perfect crystal's. Glassy ones have 0.15 to 0.4 of it, and some lie between.", "The hybrid's gaps of these glasses can miss those of real films by about 2 eV either way. Silica's is 9.9 eV against a measured 8.9 (Afanas'ev and Stesmans, 2000), and MgO's barriers on GaN are 2.3 eV for holes and 0.1 for electrons, against a measured 1.2 and 2.8 (Supardan and colleagues, 2019)."], "against_photoemission": "This very pair wasn't compared. In the check's ZrO₂ on GaN, the insulator's conduction edge over the channel's valence edge is 0.32 eV below one group's measured value, and the barrier for holes is 0.75 eV above one group's measured value. This design may miss by another amount.", "quench_ps": 13.8, "partly_crystallised": false, "strongest_bragg_peak_of_the_cations": 0.277, "barriers_ev": {"electrons": 1.36, "holes": 1.337}, "r2scan_gap_at_one_k_point_ev": 1.98, "largest_force_left_ev_angstrom": 0.05, "structure_from_learned_potential": {"lattice_angstrom": [[9.567, 5.524, 0.0], [-9.567, 5.524, 0.0], [0.0, 0.0, 47.57]], "sites_fractional": [["Ga", 0.9988, 0.5014, 0.5914], ["Ga", 0.1632, 0.8331, 0.5871], ["Ga", 0.9991, 0.9974, 0.5895], ["Ga", 0.1658, 0.3312, 0.5909], ["Ga", 0.3305, 0.6657, 0.5886], ["Ga", 0.3307, 0.1645, 0.5892], ["Ga", 0.5007, 0.5013, 0.5886], ["Ga", 0.6677, 0.8365, 0.5901], ["Ga", 0.4916, 0.993, 0.5901], ["Ga", 0.6618, 0.332, 0.5896], ["Ga", 0.8313, 0.6653, 0.5874], ["Ga", 0.8304, 0.1688, 0.5902], ["N", 0.1644, 0.6656, 0.5757], ["N", 0.3304, 0.9991, 0.5753], ["N", 0.164, 0.1655, 0.5764], ["N", 0.3306, 0.4976, 0.5769], ["N", 0.4996, 0.8322, 0.5761], ["N", 0.496, 0.3326, 0.5758], ["N", 0.6665, 0.6703, 0.5756], ["N", 0.8342, 0.0026, 0.5771], ["N", 0.6604, 0.1631, 0.5772], ["N", 0.8307, 0.4968, 0.5763], ["N", 0.9965, 0.8323, 0.575], ["N", 0.9998, 0.3334, 0.5772], ["Ga", 0.166, 0.6658, 0.535], ["Ga", 0.3335, 0.0003, 0.5347], ["Ga", 0.1664, 0.1668, 0.5354], ["Ga", 0.3326, 0.4992, 0.5354], ["Ga", 0.5003, 0.8335, 0.5352], ["Ga", 0.4996, 0.3331, 0.535], ["Ga", 0.6666, 0.6676, 0.5348], ["Ga", 0.8336, 0.0005, 0.5356], ["Ga", 0.6658, 0.166, 0.5357], ["Ga", 0.8334, 0.4991, 0.5352], ["Ga", 0.9996, 0.8336, 0.5344], ["Ga", 0.0003, 0.3335, 0.5359], ["N", 0.0, 0.5, 0.5218], ["N", 0.1667, 0.8333, 0.5218], ["N", 0.0, 0.0, 0.5218], ["N", 0.1667, 0.3333, 0.5218], ["N", 0.3333, 0.6667, 0.5218], ["N", 0.3333, 0.1667, 0.5218], ["N", 0.5, 0.5, 0.5218], ["N", 0.6667, 0.8333, 0.5218], ["N", 0.5, 0.0, 0.5218], ["N", 0.6667, 0.3333, 0.5218], ["N", 0.8333, 0.6667, 0.5218], ["N", 0.8333, 0.1667, 0.5218], ["Ga", 0.0, 0.5, 0.4806], ["Ga", 0.1667, 0.8333, 0.4806], ["Ga", 0.0, 0.0, 0.4806], ["Ga", 0.1667, 0.3333, 0.4806], ["Ga", 0.3333, 0.6667, 0.4806], ["Ga", 0.3333, 0.1667, 0.4806], ["Ga", 0.5, 0.5, 0.4806], ["Ga", 0.6667, 0.8333, 0.4806], ["Ga", 0.5, 0.0, 0.4806], ["Ga", 0.6667, 0.3333, 0.4806], ["Ga", 0.8333, 0.6667, 0.4806], ["Ga", 0.8333, 0.1667, 0.4806], ["N", 0.1667, 0.6667, 0.4672], ["N", 0.3333, 1.0, 0.4672], ["N", 0.1667, 0.1667, 0.4672], ["N", 0.3333, 0.5, 0.4672], ["N", 0.5, 0.8333, 0.4672], ["N", 0.5, 0.3333, 0.4672], ["N", 0.6667, 0.6667, 0.4672], ["N", 0.8333, 1.0, 0.4672], ["N", 0.6667, 0.1667, 0.4672], ["N", 0.8333, 0.5, 0.4672], ["N", 0.0, 0.8333, 0.4672], ["N", 1.0, 0.3333, 0.4672], ["Ga", 0.1667, 0.6667, 0.426], ["Ga", 0.3333, 1.0, 0.426], ["Ga", 0.1667, 0.1667, 0.426], ["Ga", 0.3333, 0.5, 0.426], ["Ga", 0.5, 0.8333, 0.426], ["Ga", 0.5, 0.3333, 0.426], ["Ga", 0.6667, 0.6667, 0.426], ["Ga", 0.8333, 1.0, 0.426], ["Ga", 0.6667, 0.1667, 0.426], ["Ga", 0.8333, 0.5, 0.426], ["Ga", 0.0, 0.8333, 0.426], ["Ga", 1.0, 0.3333, 0.426], ["N", 0.0, 0.5, 0.4126], ["N", 0.1667, 0.8333, 0.4126], ["N", 0.0, 0.0, 0.4126], ["N", 0.1667, 0.3333, 0.4126], ["N", 0.3333, 0.6667, 0.4126], ["N", 0.3333, 0.1667, 0.4126], ["N", 0.5, 0.5, 0.4126], ["N", 0.6667, 0.8333, 0.4126], ["N", 0.5, 0.0, 0.4126], ["N", 0.6667, 0.3333, 0.4126], ["N", 0.8333, 0.6667, 0.4126], ["N", 0.8333, 0.1667, 0.4126], ["Ga", 0.0, 0.5, 0.3714], ["Ga", 0.1667, 0.8333, 0.3714], ["Ga", 0.0, 0.0, 0.3714], ["Ga", 0.1667, 0.3333, 0.3714], ["Ga", 0.3333, 0.6667, 0.3714], ["Ga", 0.3333, 0.1667, 0.3714], ["Ga", 0.5, 0.5, 0.3714], ["Ga", 0.6667, 0.8333, 0.3714], ["Ga", 0.5, 0.0, 0.3714], ["Ga", 0.6667, 0.3333, 0.3714], ["Ga", 0.8333, 0.6667, 0.3714], ["Ga", 0.8333, 0.1667, 0.3714], ["N", 0.1667, 0.6667, 0.358], ["N", 0.3333, 1.0, 0.358], ["N", 0.1667, 0.1667, 0.358], ["N", 0.3333, 0.5, 0.358], ["N", 0.5, 0.8333, 0.358], ["N", 0.5, 0.3333, 0.358], ["N", 0.6667, 0.6667, 0.358], ["N", 0.8333, 1.0, 0.358], ["N", 0.6667, 0.1667, 0.358], ["N", 0.8333, 0.5, 0.358], ["N", 0.0, 0.8333, 0.358], ["N", 1.0, 0.3333, 0.358], ["H", 0.3333, 1.0, 0.3365], ["H", 0.1667, 0.1667, 0.3365], ["H", 0.3333, 0.5, 0.3365], ["H", 0.5, 0.8333, 0.3365], ["H", 0.6667, 0.6667, 0.3365], ["H", 0.6667, 0.1667, 0.3365], ["H", 0.8333, 0.5, 0.3365], ["H", 0.0, 0.8333, 0.3365], ["H", 1.0, 0.3333, 0.3365], ["Ga", 0.0, 0.5027, 0.9997], ["Ga", 0.1677, 0.8383, 0.9995], ["Ga", 0.0056, 0.0079, 0.9989], ["Ga", 0.1659, 0.338, 0.0009], ["Ga", 0.3362, 0.6672, 0.9997], ["Ga", 0.3365, 0.1691, 0.0004], ["Ga", 0.4997, 0.5, 0.999], ["Ga", 0.667, 0.8343, 0.9997], ["Ga", 0.5, 0.9962, 0.9994], ["Ga", 0.6678, 0.3379, 0.9988], ["Ga", 0.8358, 0.674, 0.0002], ["Ga", 0.8307, 0.1682, 0.0002], ["N", 0.1683, 0.6688, 0.0125], ["N", 0.3355, 0.0008, 0.0134], ["N", 0.1702, 0.1724, 0.0132], ["N", 0.3342, 0.5022, 0.0138], ["N", 0.5005, 0.8325, 0.0135], ["N", 0.502, 0.3359, 0.0134], ["N", 0.6656, 0.6672, 0.0131], ["N", 0.8351, 0.0022, 0.0127], ["N", 0.6632, 0.1681, 0.0129], ["N", 0.8344, 0.504, 0.0128], ["N", 0.0031, 0.8402, 0.0134], ["N", 0.9982, 0.3363, 0.0139], ["Ga", 0.1671, 0.6669, 0.0541], ["Ga", 0.3339, 0.9999, 0.0543], ["Ga", 0.1671, 0.1672, 0.0544], ["Ga", 0.3339, 0.5005, 0.0545], ["Ga", 0.5001, 0.8333, 0.0545], ["Ga", 0.5006, 0.3339, 0.0543], ["Ga", 0.6662, 0.6665, 0.0542], ["Ga", 0.8338, 0.0002, 0.0541], ["Ga", 0.6659, 0.167, 0.0541], ["Ga", 0.8333, 0.5002, 0.0542], ["Ga", 0.0007, 0.8345, 0.0543], ["Ga", 0.9997, 0.3339, 0.0547], ["N", 0.0, 0.5, 0.0681], ["N", 0.1667, 0.8333, 0.0681], ["N", 0.0, 0.0, 0.0681], ["N", 0.1667, 0.3333, 0.0681], ["N", 0.3333, 0.6667, 0.0681], ["N", 0.3333, 0.1667, 0.0681], ["N", 0.5, 0.5, 0.0681], ["N", 0.6667, 0.8333, 0.0681], ["N", 0.5, 0.0, 0.0681], ["N", 0.6667, 0.3333, 0.0681], ["N", 0.8333, 0.6667, 0.0681], ["N", 0.8333, 0.1667, 0.0681], ["Ga", 0.0, 0.5, 0.1092], ["Ga", 0.1667, 0.8333, 0.1092], ["Ga", 0.0, 0.0, 0.1092], ["Ga", 0.1667, 0.3333, 0.1092], ["Ga", 0.3333, 0.6667, 0.1092], ["Ga", 0.3333, 0.1667, 0.1092], ["Ga", 0.5, 0.5, 0.1092], ["Ga", 0.6667, 0.8333, 0.1092], ["Ga", 0.5, 0.0, 0.1092], ["Ga", 0.6667, 0.3333, 0.1092], ["Ga", 0.8333, 0.6667, 0.1092], ["Ga", 0.8333, 0.1667, 0.1092], ["N", 0.1667, 0.6667, 0.1227], ["N", 0.3333, 1.0, 0.1227], ["N", 0.1667, 0.1667, 0.1227], ["N", 0.3333, 0.5, 0.1227], ["N", 0.5, 0.8333, 0.1227], ["N", 0.5, 0.3333, 0.1227], ["N", 0.6667, 0.6667, 0.1227], ["N", 0.8333, 1.0, 0.1227], ["N", 0.6667, 0.1667, 0.1227], ["N", 0.8333, 0.5, 0.1227], ["N", 0.0, 0.8333, 0.1227], ["N", 1.0, 0.3333, 0.1227], ["Ga", 0.1667, 0.6667, 0.1638], ["Ga", 0.3333, 1.0, 0.1638], ["Ga", 0.1667, 0.1667, 0.1638], ["Ga", 0.3333, 0.5, 0.1638], ["Ga", 0.5, 0.8333, 0.1638], ["Ga", 0.5, 0.3333, 0.1638], ["Ga", 0.6667, 0.6667, 0.1638], ["Ga", 0.8333, 1.0, 0.1638], ["Ga", 0.6667, 0.1667, 0.1638], ["Ga", 0.8333, 0.5, 0.1638], ["Ga", 0.0, 0.8333, 0.1638], ["Ga", 1.0, 0.3333, 0.1638], ["N", 0.0, 0.5, 0.1772], ["N", 0.1667, 0.8333, 0.1772], ["N", 0.0, 0.0, 0.1772], ["N", 0.1667, 0.3333, 0.1772], ["N", 0.3333, 0.6667, 0.1772], ["N", 0.3333, 0.1667, 0.1772], ["N", 0.5, 0.5, 0.1772], ["N", 0.6667, 0.8333, 0.1772], ["N", 0.5, 0.0, 0.1772], ["N", 0.6667, 0.3333, 0.1772], ["N", 0.8333, 0.6667, 0.1772], ["N", 0.8333, 0.1667, 0.1772], ["Ga", 0.0, 0.5, 0.2184], ["Ga", 0.1667, 0.8333, 0.2184], ["Ga", 0.0, 0.0, 0.2184], ["Ga", 0.1667, 0.3333, 0.2184], ["Ga", 0.3333, 0.6667, 0.2184], ["Ga", 0.3333, 0.1667, 0.2184], ["Ga", 0.5, 0.5, 0.2184], ["Ga", 0.6667, 0.8333, 0.2184], ["Ga", 0.5, 0.0, 0.2184], ["Ga", 0.6667, 0.3333, 0.2184], ["Ga", 0.8333, 0.6667, 0.2184], ["Ga", 0.8333, 0.1667, 0.2184], ["N", 0.1667, 0.6667, 0.2318], ["N", 0.3333, 1.0, 0.2318], ["N", 0.1667, 0.1667, 0.2318], ["N", 0.3333, 0.5, 0.2318], ["N", 0.5, 0.8333, 0.2318], ["N", 0.5, 0.3333, 0.2318], ["N", 0.6667, 0.6667, 0.2318], ["N", 0.8333, 1.0, 0.2318], ["N", 0.6667, 0.1667, 0.2318], ["N", 0.8333, 0.5, 0.2318], ["N", 0.0, 0.8333, 0.2318], ["N", 1.0, 0.3333, 0.2318], ["H", 0.3333, 1.0, 0.2533], ["H", 0.1667, 0.1667, 0.2533], ["H", 0.3333, 0.5, 0.2533], ["H", 0.5, 0.8333, 0.2533], ["H", 0.6667, 0.6667, 0.2533], ["H", 0.6667, 0.1667, 0.2533], ["H", 0.8333, 0.5, 0.2533], ["H", 0.0, 0.8333, 0.2533], ["H", 1.0, 0.3333, 0.2533], ["O", 0.1633, 0.3116, 0.6309], ["O", 0.6354, 0.3345, 0.6282], ["O", 0.1732, 0.872, 0.8593], ["Lu", 0.2017, 0.5349, 0.8003], ["O", 0.4674, 0.641, 0.9109], ["Zr", 0.0718, 0.5416, 0.8761], ["O", 0.842, 0.6914, 0.9618], ["O", 0.9348, 0.1762, 0.9073], ["Lu", 0.7265, 0.442, 0.8404], ["O", 0.1271, 0.9609, 0.7434], ["O", 0.0429, 0.0725, 0.8233], ["O", 0.6175, 0.1522, 0.7929], ["Lu", 0.828, 0.5261, 0.9366], ["O", 0.8343, 0.191, 0.9624], ["Lu", 0.5019, 0.146, 0.6544], ["O", 0.6693, 0.8986, 0.8053], ["Lu", 0.4342, 0.4324, 0.8241], ["O", 0.3455, 0.8093, 0.9111], ["Zr", 0.5431, 0.8486, 0.93], ["O", 0.6511, 0.4893, 0.8012], ["Zr", 0.1648, 0.1444, 0.6532], ["O", 0.419, 0.179, 0.7351], ["O", 0.8123, 0.0794, 0.8463], ["O", 0.089, 0.7169, 0.6763], ["O", 0.622, 0.5079, 0.7375], ["O", 0.3404, 0.6664, 0.9593], ["O", 0.4431, 0.9416, 0.8413], ["Lu", 0.432, 0.411, 0.7624], ["O", 0.703, 0.8722, 0.9056], ["O", 0.1542, 0.3596, 0.9624], ["O", 0.0411, 0.6673, 0.9072], ["O", 0.5802, 0.9621, 0.7447], ["O", 0.3414, 0.1956, 0.6804], ["O", 0.5293, 0.5302, 0.6269], ["Zr", 0.4981, 0.8954, 0.7065], ["Lu", 0.9233, 0.5514, 0.7009], ["Lu", 0.7929, 0.6457, 0.7722], ["O", 0.8326, 0.6636, 0.6266], ["O", 0.8409, 0.3587, 0.9106], ["O", 0.8271, 0.6727, 0.6813], ["Lu", 0.5024, 0.6786, 0.6525], ["O", 0.0254, 0.0261, 0.9598], ["Zr", 0.791, 0.188, 0.8854], ["O", 0.3223, 0.8891, 0.7301], ["O", 0.153, 0.5024, 0.9132], ["O", 0.3192, 0.4023, 0.7251], ["Lu", 0.4989, 0.3581, 0.7058], ["Zr", 0.2406, 0.8166, 0.8241], ["O", 0.3443, 0.1543, 0.9618], ["Lu", 0.5219, 0.1562, 0.9401], ["Zr", 0.2742, 0.79, 0.6519], ["Zr", 0.8479, 0.9165, 0.8244], ["O", 0.2545, 0.9539, 0.7918], ["O", 0.3636, 0.9561, 0.6798], ["Lu", 0.0507, 0.261, 0.8358], ["Lu", 0.8507, 0.8604, 0.9371], ["O", 0.47, 0.7022, 0.7284], ["O", 0.0392, 0.9397, 0.9072], ["Lu", 0.3826, 0.9677, 0.8834], ["Zr", 0.5418, 0.787, 0.771], ["O", 0.6734, 0.2302, 0.8518], ["Lu", 0.1388, 0.0517, 0.7858], ["Zr", 0.2567, 0.0195, 0.7114], ["O", 0.2093, 0.6387, 0.8447], ["Zr", 0.6761, 0.5111, 0.6511], ["Zr", 0.9819, 0.3186, 0.9377], ["Zr", 0.9775, 0.7779, 0.8804], ["O", 0.1439, 0.8194, 0.626], ["O", 0.6802, 0.3833, 0.6831], ["O", 0.096, 0.9725, 0.6803], ["O", 0.4272, 0.5695, 0.787], ["O", 0.257, 0.4274, 0.8361], ["O", 0.4494, 0.9683, 0.6282], ["O", 0.6714, 0.8545, 0.6295], ["O", 0.0666, 0.4591, 0.6937], ["O", 0.3363, 0.6749, 0.6276], ["O", 0.8218, 0.7901, 0.856], ["Lu", 0.6355, 0.6698, 0.8849], ["O", 0.6667, 0.3501, 0.9594], ["O", 0.6353, 0.0695, 0.6789], ["O", 0.9222, 0.5886, 0.8576], ["O", 0.5933, 0.0565, 0.9044], ["O", 0.8223, 0.1753, 0.6293], ["O", 0.6467, 0.8415, 0.6852], ["O", 0.0971, 0.6664, 0.7984], ["O", 0.7948, 0.6656, 0.9069], ["O", 0.3841, 0.8141, 0.7874], ["O", 0.3184, 0.151, 0.6278], ["O", 0.188, 0.5855, 0.7501], ["Zr", 0.9908, 0.8036, 0.6544], ["O", 0.7083, 0.7668, 0.7558], ["Lu", 0.4505, 0.0376, 0.7666], ["Zr", 0.7668, 0.0217, 0.6588], ["O", 0.5448, 0.543, 0.68], ["O", 0.0129, 0.9806, 0.6288], ["O", 0.9681, 0.138, 0.6702], ["O", 0.2531, 0.2917, 0.9158], ["O", 0.0011, 0.5151, 0.9592], ["Zr", 0.2568, 0.5426, 0.717], ["Lu", 0.1438, 0.7582, 0.7586], ["Lu", 0.0134, 0.348, 0.6532], ["O", 0.6686, 0.8391, 0.9607], ["O", 0.9363, 0.637, 0.7404], ["O", 0.3577, 0.103, 0.9089], ["O", 0.5766, 0.485, 0.8582], ["O", 0.508, 0.9818, 0.9602], ["O", 0.9221, 0.8412, 0.7943], ["Lu", 0.6698, 0.6987, 0.7134], ["O", 0.0069, 0.4995, 0.6293], ["O", 0.3255, 0.2586, 0.7928], ["Zr", 0.6359, 0.0643, 0.8257], ["O", 0.4689, 0.4833, 0.9612], ["Zr", 0.1984, 0.1076, 0.9308], ["Zr", 0.3312, 0.4778, 0.9354], ["Zr", 0.1874, 0.694, 0.9389], ["O", 0.0412, 0.3365, 0.7979], ["O", 0.961, 0.3534, 0.8615], ["O", 0.1718, 0.8332, 0.9608], ["O", 0.3525, 0.7032, 0.6826]]}, "structure_after_r2scan": {"lattice_angstrom": [[9.567, 5.524, 0.0], [-9.567, 5.524, 0.0], [0.0, 0.0, 47.57]], "sites_fractional": [["Ga", 0.9994, 0.5003, 0.5918], ["Ga", 0.1636, 0.8321, 0.5876], ["Ga", 0.9993, 0.9961, 0.5899], ["Ga", 0.1664, 0.3301, 0.5911], ["Ga", 0.3311, 0.6644, 0.5888], ["Ga", 0.3312, 0.1634, 0.5893], ["Ga", 0.5012, 0.5004, 0.5888], ["Ga", 0.6681, 0.8358, 0.5901], ["Ga", 0.4915, 0.9912, 0.5901], ["Ga", 0.662, 0.3307, 0.5898], ["Ga", 0.8315, 0.6642, 0.5878], ["Ga", 0.8308, 0.1679, 0.5905], ["N", 0.165, 0.665, 0.576], ["N", 0.3305, 0.9978, 0.5754], ["N", 0.1642, 0.1642, 0.5766], ["N", 0.3312, 0.4967, 0.577], ["N", 0.4999, 0.8307, 0.5761], ["N", 0.4966, 0.3318, 0.5759], ["N", 0.6671, 0.6695, 0.5758], ["N", 0.8349, 0.002, 0.5772], ["N", 0.6607, 0.162, 0.5774], ["N", 0.8311, 0.4959, 0.5765], ["N", 0.9969, 0.8312, 0.5753], ["N", 0.0004, 0.3326, 0.5774], ["Ga", 0.166, 0.6658, 0.5352], ["Ga", 0.3334, 0.0001, 0.5348], ["Ga", 0.1663, 0.1667, 0.5355], ["Ga", 0.3326, 0.4991, 0.5355], ["Ga", 0.5003, 0.8333, 0.5352], ["Ga", 0.4996, 0.3331, 0.5351], ["Ga", 0.6668, 0.6676, 0.535], ["Ga", 0.8337, 0.0005, 0.5357], ["Ga", 0.6657, 0.1659, 0.5358], ["Ga", 0.8335, 0.499, 0.5354], ["Ga", 0.9996, 0.8335, 0.5346], ["Ga", 0.0004, 0.3335, 0.536], ["N", 0.0, 0.5, 0.5218], ["N", 0.1667, 0.8333, 0.5218], ["N", 0.0, 0.0, 0.5218], ["N", 0.1667, 0.3333, 0.5218], ["N", 0.3333, 0.6667, 0.5218], ["N", 0.3333, 0.1667, 0.5218], ["N", 0.5, 0.5, 0.5218], ["N", 0.6667, 0.8333, 0.5218], ["N", 0.5, 0.0, 0.5218], ["N", 0.6667, 0.3333, 0.5218], ["N", 0.8333, 0.6667, 0.5218], ["N", 0.8333, 0.1667, 0.5218], ["Ga", 0.0, 0.5, 0.4806], ["Ga", 0.1667, 0.8333, 0.4806], ["Ga", 0.0, 0.0, 0.4806], ["Ga", 0.1667, 0.3333, 0.4806], ["Ga", 0.3333, 0.6667, 0.4806], ["Ga", 0.3333, 0.1667, 0.4806], ["Ga", 0.5, 0.5, 0.4806], ["Ga", 0.6667, 0.8333, 0.4806], ["Ga", 0.5, 0.0, 0.4806], ["Ga", 0.6667, 0.3333, 0.4806], ["Ga", 0.8333, 0.6667, 0.4806], ["Ga", 0.8333, 0.1667, 0.4806], ["N", 0.1667, 0.6667, 0.4672], ["N", 0.3333, 1.0, 0.4672], ["N", 0.1667, 0.1667, 0.4672], ["N", 0.3333, 0.5, 0.4672], ["N", 0.5, 0.8333, 0.4672], ["N", 0.5, 0.3333, 0.4672], ["N", 0.6667, 0.6667, 0.4672], ["N", 0.8333, 1.0, 0.4672], ["N", 0.6667, 0.1667, 0.4672], ["N", 0.8333, 0.5, 0.4672], ["N", 0.0, 0.8333, 0.4672], ["N", 1.0, 0.3333, 0.4672], ["Ga", 0.1667, 0.6667, 0.426], ["Ga", 0.3333, 1.0, 0.426], ["Ga", 0.1667, 0.1667, 0.426], ["Ga", 0.3333, 0.5, 0.426], ["Ga", 0.5, 0.8333, 0.426], ["Ga", 0.5, 0.3333, 0.426], ["Ga", 0.6667, 0.6667, 0.426], ["Ga", 0.8333, 1.0, 0.426], ["Ga", 0.6667, 0.1667, 0.426], ["Ga", 0.8333, 0.5, 0.426], ["Ga", 0.0, 0.8333, 0.426], ["Ga", 1.0, 0.3333, 0.426], ["N", 0.0, 0.5, 0.4126], ["N", 0.1667, 0.8333, 0.4126], ["N", 0.0, 0.0, 0.4126], ["N", 0.1667, 0.3333, 0.4126], ["N", 0.3333, 0.6667, 0.4126], ["N", 0.3333, 0.1667, 0.4126], ["N", 0.5, 0.5, 0.4126], ["N", 0.6667, 0.8333, 0.4126], ["N", 0.5, 0.0, 0.4126], ["N", 0.6667, 0.3333, 0.4126], ["N", 0.8333, 0.6667, 0.4126], ["N", 0.8333, 0.1667, 0.4126], ["Ga", 0.0, 0.5, 0.3714], ["Ga", 0.1667, 0.8333, 0.3714], ["Ga", 0.0, 0.0, 0.3714], ["Ga", 0.1667, 0.3333, 0.3714], ["Ga", 0.3333, 0.6667, 0.3714], ["Ga", 0.3333, 0.1667, 0.3714], ["Ga", 0.5, 0.5, 0.3714], ["Ga", 0.6667, 0.8333, 0.3714], ["Ga", 0.5, 0.0, 0.3714], ["Ga", 0.6667, 0.3333, 0.3714], ["Ga", 0.8333, 0.6667, 0.3714], ["Ga", 0.8333, 0.1667, 0.3714], ["N", 0.1667, 0.6667, 0.358], ["N", 0.3333, 1.0, 0.358], ["N", 0.1667, 0.1667, 0.358], ["N", 0.3333, 0.5, 0.358], ["N", 0.5, 0.8333, 0.358], ["N", 0.5, 0.3333, 0.358], ["N", 0.6667, 0.6667, 0.358], ["N", 0.8333, 1.0, 0.358], ["N", 0.6667, 0.1667, 0.358], ["N", 0.8333, 0.5, 0.358], ["N", 0.0, 0.8333, 0.358], ["N", 1.0, 0.3333, 0.358], ["H", 0.3333, 1.0, 0.3365], ["H", 0.1667, 0.1667, 0.3365], ["H", 0.3333, 0.5, 0.3365], ["H", 0.5, 0.8333, 0.3365], ["H", 0.6667, 0.6667, 0.3365], ["H", 0.6667, 0.1667, 0.3365], ["H", 0.8333, 0.5, 0.3365], ["H", 0.0, 0.8333, 0.3365], ["H", 1.0, 0.3333, 0.3365], ["Ga", 0.0006, 0.5021, 1.0], ["Ga", 0.1686, 0.8374, 0.9997], ["Ga", 0.0069, 0.007, 0.9992], ["Ga", 0.1668, 0.3378, 0.0011], ["Ga", 0.3371, 0.6669, 0.9999], ["Ga", 0.3383, 0.1683, 0.0004], ["Ga", 0.4997, 0.4993, 0.9996], ["Ga", 0.6682, 0.8341, 0.9999], ["Ga", 0.501, 0.996, 0.9995], ["Ga", 0.6684, 0.3379, 0.9994], ["Ga", 0.8363, 0.6728, 0.0003], ["Ga", 0.8317, 0.168, 0.0011], ["N", 0.1693, 0.6682, 0.0127], ["N", 0.3365, 1.0, 0.0136], ["N", 0.172, 0.1722, 0.0131], ["N", 0.3347, 0.5021, 0.014], ["N", 0.5018, 0.8323, 0.0136], ["N", 0.5025, 0.3354, 0.0137], ["N", 0.6664, 0.6669, 0.0133], ["N", 0.8366, 0.0017, 0.013], ["N", 0.6639, 0.1677, 0.0132], ["N", 0.8355, 0.5038, 0.0131], ["N", 0.0039, 0.8392, 0.0135], ["N", 0.9994, 0.3364, 0.0142], ["Ga", 0.1671, 0.6669, 0.0541], ["Ga", 0.334, 0.9998, 0.0543], ["Ga", 0.1674, 0.1673, 0.0543], ["Ga", 0.3338, 0.5005, 0.0546], ["Ga", 0.5002, 0.8333, 0.0545], ["Ga", 0.5005, 0.3338, 0.0544], ["Ga", 0.6663, 0.6665, 0.0542], ["Ga", 0.834, 0.0, 0.0542], ["Ga", 0.6657, 0.1669, 0.0542], ["Ga", 0.8335, 0.5003, 0.0543], ["Ga", 0.0007, 0.8344, 0.0543], ["Ga", 1.0, 0.3341, 0.0548], ["N", 0.0, 0.5, 0.0681], ["N", 0.1667, 0.8333, 0.0681], ["N", 0.0, 0.0, 0.0681], ["N", 0.1667, 0.3333, 0.0681], ["N", 0.3333, 0.6667, 0.0681], ["N", 0.3333, 0.1667, 0.0681], ["N", 0.5, 0.5, 0.0681], ["N", 0.6667, 0.8333, 0.0681], ["N", 0.5, 0.0, 0.0681], ["N", 0.6667, 0.3333, 0.0681], ["N", 0.8333, 0.6667, 0.0681], ["N", 0.8333, 0.1667, 0.0681], ["Ga", 0.0, 0.5, 0.1092], ["Ga", 0.1667, 0.8333, 0.1092], ["Ga", 0.0, 0.0, 0.1092], ["Ga", 0.1667, 0.3333, 0.1092], ["Ga", 0.3333, 0.6667, 0.1092], ["Ga", 0.3333, 0.1667, 0.1092], ["Ga", 0.5, 0.5, 0.1092], ["Ga", 0.6667, 0.8333, 0.1092], ["Ga", 0.5, 0.0, 0.1092], ["Ga", 0.6667, 0.3333, 0.1092], ["Ga", 0.8333, 0.6667, 0.1092], ["Ga", 0.8333, 0.1667, 0.1092], ["N", 0.1667, 0.6667, 0.1227], ["N", 0.3333, 1.0, 0.1227], ["N", 0.1667, 0.1667, 0.1227], ["N", 0.3333, 0.5, 0.1227], ["N", 0.5, 0.8333, 0.1227], ["N", 0.5, 0.3333, 0.1227], ["N", 0.6667, 0.6667, 0.1227], ["N", 0.8333, 1.0, 0.1227], ["N", 0.6667, 0.1667, 0.1227], ["N", 0.8333, 0.5, 0.1227], ["N", 0.0, 0.8333, 0.1227], ["N", 1.0, 0.3333, 0.1227], ["Ga", 0.1667, 0.6667, 0.1638], ["Ga", 0.3333, 1.0, 0.1638], ["Ga", 0.1667, 0.1667, 0.1638], ["Ga", 0.3333, 0.5, 0.1638], ["Ga", 0.5, 0.8333, 0.1638], ["Ga", 0.5, 0.3333, 0.1638], ["Ga", 0.6667, 0.6667, 0.1638], ["Ga", 0.8333, 1.0, 0.1638], ["Ga", 0.6667, 0.1667, 0.1638], ["Ga", 0.8333, 0.5, 0.1638], ["Ga", 0.0, 0.8333, 0.1638], ["Ga", 1.0, 0.3333, 0.1638], ["N", 0.0, 0.5, 0.1772], ["N", 0.1667, 0.8333, 0.1772], ["N", 0.0, 0.0, 0.1772], ["N", 0.1667, 0.3333, 0.1772], ["N", 0.3333, 0.6667, 0.1772], ["N", 0.3333, 0.1667, 0.1772], ["N", 0.5, 0.5, 0.1772], ["N", 0.6667, 0.8333, 0.1772], ["N", 0.5, 0.0, 0.1772], ["N", 0.6667, 0.3333, 0.1772], ["N", 0.8333, 0.6667, 0.1772], ["N", 0.8333, 0.1667, 0.1772], ["Ga", 0.0, 0.5, 0.2184], ["Ga", 0.1667, 0.8333, 0.2184], ["Ga", 0.0, 0.0, 0.2184], ["Ga", 0.1667, 0.3333, 0.2184], ["Ga", 0.3333, 0.6667, 0.2184], ["Ga", 0.3333, 0.1667, 0.2184], ["Ga", 0.5, 0.5, 0.2184], ["Ga", 0.6667, 0.8333, 0.2184], ["Ga", 0.5, 0.0, 0.2184], ["Ga", 0.6667, 0.3333, 0.2184], ["Ga", 0.8333, 0.6667, 0.2184], ["Ga", 0.8333, 0.1667, 0.2184], ["N", 0.1667, 0.6667, 0.2318], ["N", 0.3333, 1.0, 0.2318], ["N", 0.1667, 0.1667, 0.2318], ["N", 0.3333, 0.5, 0.2318], ["N", 0.5, 0.8333, 0.2318], ["N", 0.5, 0.3333, 0.2318], ["N", 0.6667, 0.6667, 0.2318], ["N", 0.8333, 1.0, 0.2318], ["N", 0.6667, 0.1667, 0.2318], ["N", 0.8333, 0.5, 0.2318], ["N", 0.0, 0.8333, 0.2318], ["N", 1.0, 0.3333, 0.2318], ["H", 0.3333, 1.0, 0.2533], ["H", 0.1667, 0.1667, 0.2533], ["H", 0.3333, 0.5, 0.2533], ["H", 0.5, 0.8333, 0.2533], ["H", 0.6667, 0.6667, 0.2533], ["H", 0.6667, 0.1667, 0.2533], ["H", 0.8333, 0.5, 0.2533], ["H", 0.0, 0.8333, 0.2533], ["H", 1.0, 0.3333, 0.2533], ["O", 0.1646, 0.3091, 0.6311], ["O", 0.6364, 0.331, 0.6285], ["O", 0.1769, 0.8663, 0.8593], ["Lu", 0.2055, 0.534, 0.7998], ["O", 0.4713, 0.6374, 0.9116], ["Zr", 0.0801, 0.5416, 0.8758], ["O", 0.8431, 0.6872, 0.9621], ["O", 0.9335, 0.1682, 0.9088], ["Lu", 0.7282, 0.4365, 0.8407], ["O", 0.1265, 0.9522, 0.7426], ["O", 0.0435, 0.0716, 0.8212], ["O", 0.6194, 0.1521, 0.7928], ["Lu", 0.8293, 0.5225, 0.9363], ["O", 0.8366, 0.1896, 0.9634], ["Lu", 0.5012, 0.1397, 0.6541], ["O", 0.6738, 0.8971, 0.8047], ["Lu", 0.4339, 0.4266, 0.8244], ["O", 0.3459, 0.8036, 0.9113], ["Zr", 0.5448, 0.8454, 0.9302], ["O", 0.6532, 0.488, 0.8018], ["Zr", 0.1674, 0.1417, 0.6531], ["O", 0.4186, 0.1723, 0.735], ["O", 0.815, 0.074, 0.8465], ["O", 0.0896, 0.7144, 0.6768], ["O", 0.6239, 0.5023, 0.7379], ["O", 0.3415, 0.6653, 0.9597], ["O", 0.4508, 0.9411, 0.8417], ["Lu", 0.4338, 0.411, 0.7625], ["O", 0.7056, 0.8691, 0.9059], ["O", 0.1536, 0.3595, 0.9628], ["O", 0.042, 0.6618, 0.9072], ["O", 0.5842, 0.9596, 0.7443], ["O", 0.344, 0.1905, 0.6804], ["O", 0.5302, 0.5269, 0.6271], ["Zr", 0.5009, 0.8913, 0.7063], ["Lu", 0.9208, 0.5436, 0.7008], ["Lu", 0.7942, 0.6368, 0.7719], ["O", 0.8329, 0.6605, 0.6271], ["O", 0.8287, 0.3427, 0.9122], ["O", 0.8278, 0.6697, 0.6818], ["Lu", 0.5054, 0.6765, 0.6524], ["O", 0.0289, 0.0214, 0.9602], ["Zr", 0.7926, 0.1786, 0.8859], ["O", 0.3254, 0.8837, 0.7301], ["O", 0.1529, 0.4983, 0.9138], ["O", 0.322, 0.3993, 0.725], ["Lu", 0.5014, 0.3529, 0.706], ["Zr", 0.2502, 0.8174, 0.8237], ["O", 0.3506, 0.151, 0.962], ["Lu", 0.5323, 0.1574, 0.9396], ["Zr", 0.273, 0.7836, 0.6519], ["Zr", 0.8508, 0.9115, 0.8232], ["O", 0.2602, 0.9535, 0.7915], ["O", 0.3646, 0.9503, 0.6798], ["Lu", 0.0467, 0.2573, 0.8347], ["Lu", 0.8531, 0.8561, 0.937], ["O", 0.4737, 0.6991, 0.7284], ["O", 0.0425, 0.9322, 0.9076], ["Lu", 0.3862, 0.963, 0.8836], ["Zr", 0.5451, 0.7847, 0.7708], ["O", 0.6793, 0.2263, 0.852], ["Lu", 0.1417, 0.0473, 0.7844], ["Zr", 0.2582, 0.0127, 0.7109], ["O", 0.2183, 0.6397, 0.8446], ["Zr", 0.677, 0.5075, 0.6512], ["Zr", 0.9805, 0.3146, 0.9381], ["Zr", 0.9808, 0.7743, 0.8801], ["O", 0.1446, 0.8174, 0.6265], ["O", 0.6856, 0.3833, 0.6836], ["O", 0.0991, 0.9708, 0.6801], ["O", 0.4308, 0.5689, 0.7877], ["O", 0.2553, 0.4211, 0.8355], ["O", 0.4492, 0.9631, 0.6282], ["O", 0.6722, 0.8524, 0.6295], ["O", 0.0686, 0.4565, 0.6938], ["O", 0.3371, 0.6702, 0.6279], ["O", 0.8266, 0.7901, 0.856], ["Lu", 0.6383, 0.6684, 0.8846], ["O", 0.6699, 0.3512, 0.9603], ["O", 0.6368, 0.065, 0.679], ["O", 0.9238, 0.581, 0.8583], ["O", 0.5942, 0.0477, 0.9049], ["O", 0.8251, 0.1736, 0.6296], ["O", 0.6509, 0.8386, 0.6852], ["O", 0.1048, 0.6668, 0.7984], ["O", 0.7964, 0.6628, 0.9069], ["O", 0.3922, 0.8147, 0.7881], ["O", 0.32, 0.1476, 0.6279], ["O", 0.1963, 0.5823, 0.7504], ["Zr", 0.9912, 0.8007, 0.6547], ["O", 0.7106, 0.761, 0.7561], ["Lu", 0.4555, 0.0364, 0.766], ["Zr", 0.7699, 0.0185, 0.6589], ["O", 0.5453, 0.5381, 0.6804], ["O", 0.0117, 0.9781, 0.6292], ["O", 0.9699, 0.1356, 0.6709], ["O", 0.2555, 0.2857, 0.9172], ["O", 0.001, 0.5133, 0.9596], ["Zr", 0.2599, 0.5391, 0.7166], ["Lu", 0.1456, 0.7523, 0.7582], ["Lu", 0.0147, 0.3444, 0.6533], ["O", 0.6717, 0.8378, 0.961], ["O", 0.9387, 0.6274, 0.7407], ["O", 0.3632, 0.0997, 0.9092], ["O", 0.5778, 0.4795, 0.8586], ["O", 0.5119, 0.9817, 0.9605], ["O", 0.9262, 0.8326, 0.7942], ["Lu", 0.6721, 0.695, 0.7135], ["O", 0.0094, 0.4982, 0.6297], ["O", 0.3268, 0.256, 0.7926], ["Zr", 0.6409, 0.0626, 0.8252], ["O", 0.4658, 0.4803, 0.962], ["Zr", 0.2027, 0.1005, 0.9313], ["Zr", 0.3307, 0.4734, 0.9355], ["Zr", 0.1878, 0.6904, 0.9391], ["O", 0.0343, 0.342, 0.7984], ["O", 0.9688, 0.3489, 0.8639], ["O", 0.1741, 0.8302, 0.9611], ["O", 0.3552, 0.6993, 0.6826]]}, "definitions": "The barrier for holes is the channel's valence edge less the insulator's, and that for electrons is the insulator's conduction edge less the channel's. By our own rule, the glass's valence edge passes over one filled level for every 20 anions, which in oxides usually puts it 0.2 to 0.7 eV under the highest, and with nitrogen can put it further. Its conduction edge passes over up to as many empty levels that are spread over fewer than ten atoms.", "run_times": ["r²SCAN and HSE06 on the channel's crystal (4 atoms): 11 s on 16 vCPUs (Intel Xeon).", "melt, quench and vibrations of the glass with PET-MAD, 6 runs (99 atoms): 1,345 to 3,132 s each on 4 vCPUs (AMD EPYC, Intel Xeon).", "r²SCAN relaxation of the glass in the DFT code, 6 runs (99 atoms): 239 to 642 s each on 16 vCPUs (AMD EPYC, Intel Xeon).", "levels of the glass in the DFT code, once with HSE06 and twice with dielectric-dependent PBE0, 6 runs (99 atoms): 578 to 1,385 s each on 16 vCPUs (AMD EPYC, Intel Xeon).", "melt and quench of the insulator on the channel with PET-MAD, 10 runs (287 atoms): 1,192 to 1,655 s each on 16 vCPUs (AMD EPYC).", "r²SCAN relaxation of the stack in the DFT code, 10 runs (377 atoms): 521 to 1,500 s each on 16 vCPUs (Intel Xeon)."]}